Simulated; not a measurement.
{"formula": "KSrP", "space_group": "Pnma", "property": "spin–orbit splittings at the band edges", "method": {"name": "r²SCAN with spin–orbit coupling", "program": "dft", "known_error": "In our tests on 11 semiconductors with no atom heavier than tellurium, r²SCAN's split-off energies were typically 5% under the measured ones (in Carrier and Wei, arXiv:cond-mat/0403409), while its gaps are usually too narrow, and its spin splittings have had only one test against measurement (Sakano et al., arXiv:1205.3005)."}, "notes": ["The bands, and so the gap, were made self-consistent with spin–orbit coupling, with no atom moved.", "The crystal has an inversion, which with time reversal keeps every level twofold, so no band's spins are split.", "Coordinates of k are in the reciprocal axes of the conventional cell.", "The remaining notes are on the crystal's structure and ground state.", "The gap in r²SCAN+rVV10 is typically 20 to 30% too narrow, by our tests."], "caution": "The crystal's structure or ground state is in some doubt; see the notes after the results.", "values": {"r²SCAN_gap_without_the_coupling_eV": 1.7, "r²SCAN_gap_with_the_coupling_eV": 1.7, "valence_top_at": "near k = (0, 0.46, 0)", "conduction_bottom_at": "Γ", "valence_spin_splitting_meV": 0, "valence_spin_splitting_coefficient_α_eV_Å": 0, "conduction_spin_splitting_meV": 0, "conduction_spin_splitting_coefficient_α_eV_Å": 0}, "structure": {"cell": {"a": 10.328, "b": 5.214, "c": 7.466}, "sites": [["K", "4c", 0.0973, 0.25, 0.0407], ["Sr", "4c", 0.139, 0.25, 0.534], ["P", "4c", 0.3674, 0.25, 0.8031]], "relaxed_in": "r²SCAN+rVV10", "starting_structure": "a calculated one from the Alexandria database"}, "ground_state": {"method": "r²SCAN+rVV10", "program": "dft", "energy_above_hull_meV_per_atom": 27, "magnetic_order": "none"}, "notes_on_the_results": {"notes": ["Without the coupling, neither edge is a threefold level that lies clear of the other bands, so no split-off energy is given.", "The remaining notes are on the crystal's structure and ground state.", "The crystal lies 27 meV per atom above another structure of this formula, one from OQMD in space group Pnma too but with its atoms arranged differently."]}, "run_times": {"this_property": ["r²SCAN single point, 2 runs (12 atoms): 9 s (45 k-points) and 15 s (96 k-points) on 4 vCPUs (Intel Xeon).", "r²SCAN single point with band energies (12 atoms, 45 k-points, bands at 52 k-points): 4 s on 16 vCPUs (AMD EPYC).", "r²SCAN single point with band energies, 2 runs (12 atoms, 45 k-points): 16 s (bands at 21 k-points) and 19 s (bands at 19 k-points) on 4 vCPUs (Intel Xeon).", "r²SCAN+SOC single point with band energies (12 atoms, 45 k-points, with a search for the band edges over many further k-points): 16 s on 16 vCPUs (Intel Xeon).", "Together these used 9.3 vCPU-minutes."]}}